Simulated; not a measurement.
{"formula": "Ba2LaSnSe5", "space_group": "Cmc2_1", "property": "electric field gradients and quadrupole couplings", "method": {"name": "r²SCAN+rVV10", "program": "dft", "known_error": "In our tests on 74 crystals, 83 quadrupole couplings of various elements lay typically 10% from the measured ones, and within 25% four times in five, though small ones can be far off."}, "notes": ["The gradients are for atoms at rest. Vzz is the tensor's principal value of largest size. A coupling is the size of eQVzz/h, for the isotope's tabulated quadrupole moment Q (Stone, IAEA, INDC(NDS)-0833, 2021). A site's number counts its element's sites in the structure's order.", "Spin–orbit coupling is left out, which can move the gradients at and beside Sn. In our tests it moved some heavy elements' by next to nothing, and Bi's in Bi₂Se₃ by over half."], "caution": "Some of these results are doubtful; see the notes after them.", "values": {"sites": {"Ba1": {"Vzz_1e21_V_per_m2": 4.99, "asymmetry": 0.16, "isotope": "137Ba", "quadrupole_coupling_size_MHz": 28.5, "highest_NQR_line_MHz": 14.3}, "Ba2": {"Vzz_1e21_V_per_m2": -7.57, "asymmetry": 0.3, "isotope": "137Ba", "quadrupole_coupling_size_MHz": 43.2, "highest_NQR_line_MHz": 21.9}, "La": {"Vzz_1e21_V_per_m2": 6.54, "asymmetry": 0.1, "Vzz_axis": "along c", "isotope": "139La", "quadrupole_coupling_size_MHz": 32.6, "highest_NQR_line_MHz": 6.98}, "Sn": {"Vzz_1e21_V_per_m2": 14.4, "asymmetry": 0.92}, "Se1": {"Vzz_1e21_V_per_m2": 31.3, "asymmetry": 0.31}, "Se2": {"Vzz_1e21_V_per_m2": 2.88, "asymmetry": 0.58}, "Se3": {"Vzz_1e21_V_per_m2": 18.0, "asymmetry": 0.34}, "Se4": {"Vzz_1e21_V_per_m2": -3.12, "asymmetry": 0.24}, "Se5": {"Vzz_1e21_V_per_m2": 28.9, "asymmetry": 0.24}}}, "structure": {"cell": {"a": 4.659, "b": 18.804, "c": 12.882}, "sites": [["Ba", "4a", 0, 0.1142, 0], ["Ba", "4a", 0, 0.1259, 0.3684], ["La", "4a", 0, 0.2117, 0.6665], ["Sn", "4a", 0, 0.4515, 0.2349], ["Se", "4a", 0, 0.0455, 0.6418], ["Se", "4a", 0, 0.2912, 0.0183], ["Se", "4a", 0, 0.317, 0.32], ["Se", "4a", 0, 0.3645, 0.6819], ["Se", "4a", 0, 0.496, 0.9186]], "relaxed_in": "r²SCAN+rVV10", "starting_structure": "a calculated one from the Alexandria database"}, "ground_state": {"method": "r²SCAN+rVV10", "program": "dft", "energy_above_hull_meV_per_atom": 41, "magnetic_order": "none"}, "notes_on_the_results": {"notes": ["At Ba1, Ba2, Sn, Se1, Se2, Se3, Se4 and Se5, a coarser mesh of k-points may change the gradient by up to a quarter, or by 0.04 × 10²¹ V/m² where it is small.", "Where the asymmetry is near 1, Vzz's sign and axis say little."]}, "run_times": {"this_property": ["r²SCAN+rVV10 single point with electric field gradients, 2 runs (18 atoms): 55 s (180 k-points) and 59 s (432 k-points) on 16 vCPUs (AMD EPYC)."]}}